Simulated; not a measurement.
{"formula": "K2NpW3O12", "space_group": "R-3m", "property": "relaxed structure and formation energy", "method": {"name": "r²SCAN+U (U = 1 eV on Np and 3 eV on W)", "program": "dft", "known_error": "On 18 oxides and halides of Np and Pu in our tests, each left out of the fit of its elements' energies, it missed measured formation enthalpies by 0.04 eV per atom on average, but, partly against estimated enthalpies, it put some halides 0.05 to 0.27 too low."}, "notes": ["A learned potential took the relaxation's first steps, and DFT finished it. No distortion of lower symmetry was looked for, except any that an order of spins or orbitals brings, so the crystal may be unstable against one.", "The values with spin–orbit coupling rest on a further run, with no atom moved and the spins started along c. All the others leave it out.", "The hull is built from a list of measured and predicted phases of these elements, in the same method. Most of those were relaxed by a learned potential and then loosely by DFT, which in a few left the potential's cell as it was.", "The energies of the metals with a U, and of O₂, F₂ and Cl₂, each have a shift that is fitted to measured formation enthalpies.", "A label such as O1 counts that element's sites, in the structure's order.", "The formation energy is relative to bcc K, Np's fitted energy, W's fitted energy and O₂'s fitted energy.", "Our list of phases has no other structure of this formula, so none was compared.", "The moments on neptunium are the spins alone, without the orbital moment, which opposes the spin and is usually as large or larger. The real moments on neptunium, and their order, may be quite different, or they may vanish.", "Neptunium has no stable isotope, so this crystal is radioactive.", "Its gap is called direct or indirect in the zone of the magnetic cell, which is twice as large as the crystal's primitive cell and folds its bands.", "The formation energy isn't corrected for spin–orbit coupling.", "In our tests on NpO₂ and PuO₂, the gap in r²SCAN+U was 0.9 to 1.4 eV too narrow (against the measured gaps in McCleskey et al., J. Appl. Phys. 113, 013515, 2013).", "With spin–orbit coupling a gap in r²SCAN+U is usually too narrow, so it needn't be nearer the real one than the gap without.", "r²SCAN+U can choose the wrong magnetic order, or give one to a crystal that really has none."], "caution": "Some of these results are doubtful; see the notes after them.", "structure": {"cell": {"a": 7.383, "c": 18.81}, "sites": [["K", "6c", 0, 0, 0.3373], ["Np", "3a", 0, 0, 0], ["W", "9d", 0.5, 0, 0.5], ["O", "18h", 0.1204, 0.8796, 0.1788], ["O", "18h", 0.1433, 0.8567, 0.9325]], "relaxed_in": "r²SCAN+U (U = 1 eV on Np and 3 eV on W)", "before_relaxation": {"source": "a calculated one from the Alexandria database", "space_group": "R-3m", "cell": {"a": 7.462, "c": 18.835}, "sites": [["K", "6c", 0, 0, 0.3441], ["Np", "3a", 0, 0, 0], ["W", "9d", 0.5, 0, 0.5], ["O", "18h", 0.1222, 0.8778, 0.1814], ["O", "18h", 0.1377, 0.8623, 0.9349]]}}, "values": {"formation_energy_eV_per_atom": -2.454, "energy_above_hull_meV_per_atom": 67, "band_gap_eV": 1.72, "gap_is_direct": true, "least_direct_gap_eV": 1.72, "density_g_per_cm3": 5.94, "volume_Å3_per_atom": 16.44, "magnetic_order": "antiferromagnetic", "kind_of_order_is_decided_in_this_method": true, "net_moment_μB_per_formula_unit": 0.0, "band_gap_with_spin_orbit_eV": 1.45, "dimensions_of_bonding": 3, "is_polar": false, "nearest_neighbours_Å": {"W–O": 1.89, "Np–O": 2.23, "K–O": 2.78}, "neighbours": {"K": "3 O at 2.78 Å [KO₃, with angles of 99°; 3 more O at 3.36 Å]", "Np": "6 O at 2.23 Å [NpO₆ octahedron]", "W": "6 O (2 at 1.89 and 4 at 1.92 Å) [WO₆ octahedron]", "O1": "2 W at 1.92 Å (148° apart)", "O2": "1 W at 1.89 Å, 1 Np at 2.23 Å and 1 K at 2.78 Å"}, "shortest_distances_of_other_pairs_Å": {"W–W": 3.69, "Np–W": 3.79, "K–W": 3.85}, "lowest_mixture_of_other_formulas": [{"formula": "K2W4O13", "space_group": "P1", "share_of_atoms": 0.528, "formation_energy_eV_per_atom": -2.277, "structure_is_from": "the Materials Project"}, {"formula": "K2W2O7", "space_group": "P2_1/c", "share_of_atoms": 0.306, "formation_energy_eV_per_atom": -2.32, "structure_is_from": "the Materials Project"}, {"formula": "NpO2", "space_group": "Fm-3m", "share_of_atoms": 0.167, "formation_energy_eV_per_atom": -3.662, "structure_is_from": "the Materials Project"}], "energy_above_that_mixture_meV_per_atom": 67}, "notes_on_the_results": {"notes": ["Through its 6 O, Np shares corners with 6 W. Through its 6 O, W shares corners with 2 Np and 4 W (W–O–W 148°). That count leaves out K.", "The spins lie 7.4 Å or more apart and hardly couple, so they would be paramagnetic at all but the lowest temperatures.", "Occupations of the f and d shells' natural orbitals, out of 1 for each spin, with U = 1 eV on Np and 3 eV on W: Np, majority 0.99 × 2, 0.97, 0.13 × 2, 0.12, 0.00 and minority 0.10 × 3, 0.03 × 3, 0.00; W, 0.40, 0.38, 0.35, 0.33, 0.31 in both spins. These 5f orbitals are found without spin–orbit coupling, which would mix them, so the real states are combinations of them.", "The electrons with a U may settle in several states, and this is the lowest that a search found in this cell.", "Its band edges weren't searched for again with spin–orbit coupling, so its gap with that may be too wide."]}, "run_times": {"relaxation_and_ground_state": ["The learned potential PET-OMat, first guess at the structure, which DFT may not use (18 atoms): 12 s on 4 vCPUs (AMD EPYC).", "r²SCAN+U single point, 12 runs: from 15 s (18 atoms, 3×3×3 k-mesh, light settings) to 76 s (18 atoms, 3×3×3 k-mesh, spin-polarised) on 4 vCPUs (Intel Xeon), summing to 9.6 min.", "r²SCAN+U single point, 7 runs: from 17 s (18 atoms, 5×5×5 k-mesh, spin-polarised) to 41 s (36 atoms, 32 k-points, spin-polarised, light settings) on 16 vCPUs (Intel Xeon), summing to 3.6 min.", "r²SCAN+U search for the lowest filling of the orbitals, 2 runs (spin-polarised, light settings): 31 s (36 atoms, 4 k-points) and 10 min (18 atoms, 2×2×2 k-mesh) on 4 vCPUs (Intel Xeon).", "r²SCAN+U relaxation, 2 runs (18 atoms): 34 s (5×5×5 k-mesh, 4 steps) and 92 s (4×4×4 k-mesh, spin-polarised, 8 steps) on 16 vCPUs (Intel Xeon).", "r²SCAN+U relaxation (18 atoms, 3×3×3 k-mesh, 6 steps): 1.9 min on 4 vCPUs (Intel Xeon).", "r²SCAN+U single point with band energies, 3 runs (36 atoms, spin-polarised): from 32 s (16 k-points, bands at 8 k-points) to 88 s (64 k-points, bands at 27 k-points) on 16 vCPUs (Intel Xeon), summing to 3.1 min.", "r²SCAN+U+SOC single point with band energies (36 atoms, 16 k-points, bands at 8 k-points): 5.1 min on 16 vCPUs (Intel Xeon).", "Together these used 5.2 vCPU-hours."]}}